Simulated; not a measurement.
{"film": "amorphous In–Ga–Zn oxide (In:Ga:Zn = 5:1:3)", "defect": "one added H", "method": "Plane-wave PAW DFT in VASP 6.6.1, with the potentials In_d, Ga_d_GW, Zn, O and H, at 450 eV, in a periodic amorphous cell of about 72 metal atoms, made self-consistent at the one k-point (¼, ¼, ¼). Each run begins with a rough one in PBEsol, which in a charged cell gives a BRMIX warning, as it starts from neutral atoms. Every run is a single point at a structure that r²SCAN relaxed in our DFT code, in a cell that a learned potential had quenched. A defect's structure is a minimum from a search about one site. It needn't be the lowest there, nor its charge the stable one. The cell has one defect for about 100 O, and a uniform background cancels any charge. Its O are matched to the perfect film's by the least movement, which also names any vacant site, and a distance from the defect is from the nearest of that site and its H. r²SCAN and LAK are meta-GGAs, and HSE06 is a screened hybrid. A shift is a core electron's binding energy, as XPS sees it, less its element's mean in the perfect cell. An initial-state shift has no hole, and is that of the depth of r²SCAN's 1s level, for the metals too. A shift with the hole comes from the cost in total energy of taking an electron from one atom's O 1s, In 3d, Ga 2p or Zn 2p shell and out of the cell, while the valence electrons relax, without spin, and the atoms and the other core electrons are held. That cost less the 1s level's depth is set against its mean over eight O, or two atoms of that metal, drawn at random from the perfect cell, and the difference is added to the initial-state shift. A defect's cell is aligned with the perfect one on the levels of the half of the atoms that lie furthest from the defect. The atoms described are any hydroxyl's O, the nearest metal to any H on metal and, where electrons are trapped, the nearby metal or pair of metals whose spheres gain most s electrons in r²SCAN. Beside an H, those must also match the metals that hold the electrons in our DFT code. If that leaves no O or no metal, the most changed one is added, which is that within 4 Å whose 1s level the defect moves most, up or down. In, Ga and Zn count as bonded to O within 2.65, 2.35 and 2.5 Å, and to H within 2.45, 2.2 and 2.25, and H to O within 1.3.", "film's_making": "The film is modelled by 6 cubic, periodic and stoichiometric cells of 168 atoms, with no surface and no hydrogen of their own. A learned potential cooled each from a melt, at 10 K/ps from 1,900 to 700 K, at no pressure. 2 more of this film's cells were dropped for beginning to crystallise. r²SCAN relaxed the cells to zero pressure, though a cube keeps a shear stress of about 1 GPa, and aged them: it put a vacancy (neutral, and +2) or a proton at each O, or a hydride beside each metal atom, relaxed, undid that and relaxed again, and kept any form that was over 0.04 eV lower with no O–O or metal–metal bond. A wider search can still find lower ones. A sputtered or ALD film isn't made so, and its structure may differ.", "known_errors": "An initial-state shift can have the wrong sign beside a defect: in our first 450 or so defects, r²SCAN's hole added 0.4 to 1.0 eV at a hydroxyl, and took 0.3 to 1.0 eV from a metal with trapped electrons, 0.2 ± 0.1 from a hydride's metal and 0.1 ± 0.2 from an O beside a vacancy. Beside a charged defect that was alone, with no free carriers, the shifts would be roughly 0.2 eV higher for each positive charge and lower for each negative one, which can be 100% of them, and that isn't added. The few drawn atoms leave the zero of the shifts with a hole unsure by about 0.04 eV, or 8% of a shift of 0.5 eV. In five defects' cells, a cutoff of 600 eV or four k-points moved r²SCAN's shifts by at most 0.01 eV, or 2% of their mean size. Between gases, such shifts were within about 5% of those of PySCF with all electrons, though each metal had only two or three gases. No larger cell was tried, and no second code has repeated a film.", "lab_check": "Against hydroxyls' measured O 1s shifts in eight crystalline hydroxides and oxyhydroxides, r²SCAN's were 14% (0.16 eV) off on average, mostly too small, which passes our bar of 25%. LAK's and HSE06's were 12% off. In amorphous InGaZnO₄, ZnGa₂O₄ and ZnAl₂O₄, seven separations of O 1s from a metal's line, less the same in that metal's own oxide, were 92% (0.23 eV) off in r²SCAN, which misses that bar, though the sources themselves scatter by 0.1 to 0.3 eV. The shifts of metal–metal bonds in GaSe and InSe had the right sign and were 33% too small, but are too few for a test. No shift at a vacancy or a hydride was checked.", "series": "XPS shifts: added H atoms in amorphous In–Ga–Zn oxide (In:Ga:Zn = 5:1:3)", "cell": {"name": "cell 2, site 94", "atoms_with_no_defect": "In40 Ga8 Zn24 O96", "side_Å": 12.97, "film's_density_g/cm³": 6.31}, "charge": "+1", "hydrogen_is": "a hydroxyl", "atoms_within_4_Å_of_the_defect_or_described_below,_by_their_numbers_in_this_cell,_xyz_in_Å": "H 168: 0.00 0.00 0.00; O 94: -0.97 -0.26 0.08; O 114: 1.54 0.47 -0.50; In 4: -0.92 -2.34 0.27; In 6: -1.83 0.96 -1.47; O 137: 1.26 -2.23 0.68; O 165: -0.94 2.71 -0.49; In 29: 2.46 1.07 1.32; In 38: 1.10 2.35 -1.55; In 12: 2.66 -1.25 -0.81; O 141: -0.11 1.16 -2.83; O 81: 1.18 0.30 2.84; O 123: 1.80 2.99 0.47; O 87: -1.09 -2.32 2.47; In 8: 0.89 -1.74 3.01; Zn 71: 0.05 3.38 1.23; O 161: -2.56 -0.82 -2.49; O 103: -1.01 -3.03 -1.87; O 154: 3.70 -0.62 1.01; O 166: -3.80 0.82 -0.41; Zn 62: -2.47 -0.98 2.95", "atoms": [{"line": "O 1s of atom 94", "is": "a hydroxyl's O", "neighbours_(and_how_many_O_each_metal_has)": "In at 2.09 Å (6 O), In at 2.15 Å (6 O); H at 1.002 Å", "from_the_defect_Å": 1.0, "in_the_perfect_film": "In at 2.07 Å (6 O), Zn at 2.15 Å (5 O), In at 2.23 Å (6 O), In at 2.34 Å (6 O)", "moved_from_there_Å": 0.96, "initial-state_shift_in_r²SCAN_eV": 0.16, "of_which_the_change_from_the_perfect_film_eV": 0.38, "shift_with_the_hole_eV": {"r²SCAN": 0.77, "LAK": 0.9, "HSE06": 0.78}}, {"line": "Zn 2p of atom 62", "is": "the most changed metal within 4 Å", "neighbours": "O at 1.88, 1.97, 1.98 and 2.17 Å; nearest metal In at 2.90 Å", "from_the_defect_Å": 3.97, "in_the_perfect_film": "O at 1.91, 2.02, 2.09, 2.15 and 2.24 Å; nearest metal In at 2.75 Å", "moved_from_there_Å": 0.45, "initial-state_shift_in_r²SCAN_eV": 0.42, "of_which_the_change_from_the_perfect_film_eV": 0.63, "shift_with_the_hole_eV": {"r²SCAN": 0.2, "LAK": 0.21, "HSE06": 0.2}}], "other_atoms_within_4_Å": {"columns": "the atom (and its neighbours), its distance from the defect in Å, its initial-state shift in r²SCAN, and the change in that from the perfect film, in eV", "rows": ["O 114 (In3) 1.69 -0.63 0.21", "In 4 (6 O) 2.53 -0.15 -0.07", "In 6 (6 O) 2.53 -0.06 -0.32", "O 137 (In4) 2.65 0.01 -0.05", "O 165 (In3Zn) 2.91 0.08 -0.11", "In 29 (6 O, was 5 O) 2.98 -0.39 -0.01", "In 38 (6 O) 3.02 -0.22 -0.01", "In 12 (6 O) 3.05 -0.30 0.12", "O 141 (In3) 3.06 -0.41 -0.03", "O 81 (In3) 3.09 -0.17 -0.01", "O 123 (In3Zn) 3.52 -0.13 0.00", "O 87 (In3Zn) 3.56 0.14 0.25", "In 8 (5 O) 3.58 0.54 0.00", "Zn 71 (4 O) 3.60 -0.19 -0.01", "O 161 (In2Zn2) 3.66 0.00 -0.07", "O 103 (In3Zn) 3.70 0.16 -0.03", "O 154 (In2Ga) 3.88 -0.52 0.05", "O 166 (In3Zn) 3.91 0.20 0.27"]}, "initial-state_shifts_in_r²SCAN_of_the_cell's_95_O_other_than_a_hydroxyl's": {"mean_change_from_the_perfect_film_of_the_11_within_4_Å_eV": 0.04, "greatest_eV": {"here": 1.01, "at_the_same_sites_in_the_perfect_film": 1.08}, "number_over_+0.8_eV": {"here": 2, "at_the_same_sites_in_the_perfect_film": 2}}, "rough_addition_to_the_shifts_beside_the_defect_if_it_were_alone,_with_no_background_or_free_carriers,_as_a_point_charge_in_the_film's_calculated_static_permittivity_eV": 0.18, "mean_seconds_for_one_hole_on_16_vCPUs,_with_the_last_two_starting_from_r²SCAN's_orbitals": {"the start in PBEsol": 190, "r²SCAN": 328, "LAK": 420, "HSE06": 1841}, "run_times": ["r²SCAN ground state, with core levels and field gradients, in VASP, 2 runs (168 to 169 atoms): 589 to 593 s each on 16 vCPUs (Intel Xeon).", "single points with a core hole in r²SCAN, then LAK, then HSE06, in VASP, 2 runs (169 atoms): 2,775 to 2,785 s each on 16 vCPUs (AMD EPYC, Intel Xeon).", "LAK ground state, with core levels and field gradients, in VASP (169 atoms): 585 s on 16 vCPUs (Intel Xeon).", "HSE06 ground state, with core levels and field gradients, in VASP (169 atoms): 2,695 s on 16 vCPUs (AMD EPYC)."]}